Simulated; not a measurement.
{"material": "amorphous Ti₄₅Hf₃₄Nb₂₁ oxide", "family": "optical oxide films and glasses", "design": {"base": "Ti", "second": "Hf", "second_percent": 34, "third": "Nb", "third_percent": 21, "fourth": null, "fourth_percent": 0}, "nominal_atomic_percent": {"Hf": 10.95, "Nb": 6.76, "O": 67.79, "Ti": 14.49}, "method": "One cell of this glass, which learned potentials quenched from the melt and DFT then relaxed. One cell's values scatter about the glass's. Springs kept the hot anions from pairing. So fast a quench leaves more disorder than a real glass has, and the composition may really crystallise or unmix. VASP then calculated the cells in r²SCAN+rVV10 at one k-point, without spin. A cell counts as relaxed if no force is over 0.15 eV/Å. A learned potential proposes how the ions follow a strain or a field, and directions in which it slides are pinned. That can leave one cell's modulus a fifth too high. The moduli are Voigt's averages, an upper bound. Neighbours are counted within 1.32 times the cation's usual distance to its three nearest anions, and their means are over the cations. The mean bond length averages each kind of bond's median. The formation energy is from the elements' crystals and molecules, whose runs had their own cutoff and k-meshes, with no correction. The electrons' responses are plain r²SCAN's. The spectrum is of independent electrons on a finer mesh, with the empty bands raised by HSE06's shift. Tauc's line is fitted where α is 30,000 to 200,000 per cm, and no gap is given where it ends well below the cells' lowest transitions. The index is at 633 nm, from ε∞ in a finite field, with that spectrum's dispersion.", "check_against_measurements": {"summary": "Against measurements on dense films and bulk glasses of oxides and oxynitrides, this method's mean error, and its root-mean-square error in a change, were: density 1% low and 5% (45 cases); Young's modulus 18% low and 21% (29 cases); index 1% high and 3% (34 cases); dielectric constant κ 3% low and 37% (76 cases); Tauc gap 13% low and 23% (31 cases, and 1 with no value). Over amorphous materials of all sorts, they were 1% high and 2% for 50 bond lengths, and 1% high and 13% for 53 coordination numbers. No formation energy or thermal conductivity was compared.", "properties": {"density": {"bar": "met", "least_change_taken_as_resolved": "12%"}, "Young's modulus": {"bar": "missed, with an error in a change of 21% (23% among films), against a bar of 11% and 64% for predicting no change", "least_change_taken_as_resolved": "26%"}, "refractive index": {"bar": "missed, with an error in a change of 4.1% among films, against a bar of 3.5% and 19% for predicting no change", "least_change_taken_as_resolved": "7%"}, "dielectric constant κ": {"bar": "missed, with an error in a change of 37% (45% among films), against a bar of 15% and 90% for predicting no change", "least_change_taken_as_resolved": "57%"}, "Tauc gap": {"bar": "missed, with an error in a change of 23%, against a bar of 9% and 39% for predicting no change", "least_change_taken_as_resolved": "26%"}, "mean bond length": {"bar": "missed, with an error in a change of 2.7% among films, against a bar of 2% and 22% for predicting no change", "least_change_taken_as_resolved": "4%"}, "mean coordination number": {"bar": "missed, with an error in a change of 13% (15% among films), against a bar of 10% and 69% for predicting no change", "least_change_taken_as_resolved": "17%"}}}, "atoms_in_the_cell": {"Hf": 10, "Nb": 8, "O": 68, "Ti": 14}, "density_g_per_cm3": 6.112, "youngs_modulus_gpa": 114.562, "mean_coordination": 6.156, "mean_bond_length_angstrom": 2.025, "formation_energy_ev_per_atom": -3.316, "static_dielectric_constant": 27.417, "refractive_index": 2.31, "tauc_gap_ev": 4.128, "bulk_modulus_gpa": 80.544, "shear_modulus_gpa": 45.355, "electronic_dielectric_constant": 5.076, "hse06_gap_between_levels_at_gamma_ev": 4.152, "failures": [], "structure_from_the_learned_potential": {"cubic_cell_side_angstrom": 10.582, "positions_angstrom": {"Hf": [[5.025, 2.055, 4.221], [5.777, 4.685, 6.309], [1.085, 6.624, 0.835], [3.61, 4.689, 9.19], [9.684, 1.462, 1.411], [8.88, 6.463, 5.581], [7.075, 3.419, 9.466], [1.918, 10.198, 1.136], [6.264, 7.912, 7.379], [1.078, 1.982, 4.093]], "Nb": [[10.164, 4.839, 2.979], [7.572, 0.516, 7.496], [0.55, 9.534, 6.273], [8.675, 7.047, 9.38], [10.528, 4.344, 9.705], [2.854, 5.73, 3.85], [4.136, 1.222, 9.8], [1.1, 4.305, 6.402]], "O": [[10.525, 6.465, 9.633], [0.77, 0.669, 2.467], [0.47, 3.557, 8.122], [4.442, 8.576, 8.199], [6.653, 6.938, 9.285], [1.277, 4.233, 4.422], [2.893, 4.303, 7.241], [2.244, 6.204, 5.716], [8.293, 7.353, 7.501], [8.633, 4.847, 9.295], [3.449, 9.924, 2.472], [8.378, 4.128, 2.331], [2.834, 1.501, 0.807], [0.161, 3.063, 2.565], [4.392, 3.303, 0.034], [4.908, 6.276, 7.23], [10.427, 5.587, 6.659], [3.115, 4.713, 2.222], [0.639, 0.167, 4.964], [7.756, 2.521, 7.501], [6.555, 4.745, 0.485], [2.703, 6.785, 8.617], [5.288, 2.971, 2.392], [9.189, 10.235, 7.089], [7.599, 1.19, 5.511], [1.819, 4.865, 10.32], [8.671, 0.96, 9.196], [3.325, 10.081, 10.078], [10.244, 8.032, 5.73], [2.42, 8.916, 6.407], [5.991, 0.515, 3.331], [7.752, 4.755, 6.535], [9.108, 6.791, 3.415], [10.137, 5.294, 1.12], [6.805, 6.878, 5.449], [9.131, 4.679, 4.591], [4.39, 6.232, 10.367], [6.137, 6.086, 2.567], [1.113, 6.196, 2.852], [3.939, 0.588, 7.846], [3.954, 0.619, 5.314], [8.007, 7.337, 0.736], [6.118, 8.588, 3.202], [5.984, 1.586, 9.132], [0.025, 8.308, 1.564], [7.643, 2.17, 0.479], [8.723, 9.364, 3.708], [3.082, 2.27, 3.467], [6.196, 9.887, 6.569], [2.326, 8.159, 0.468], [0.268, 0.237, 0.065], [9.471, 8.721, 9.474], [0.961, 10.274, 8.018], [6.971, 9.777, 8.89], [4.576, 5.285, 4.659], [5.449, 0.429, 0.696], [3.621, 7.295, 3.359], [5.535, 4.183, 8.386], [5.182, 8.355, 0.681], [6.656, 3.521, 4.456], [10.224, 2.833, 0.041], [3.039, 2.556, 8.855], [4.874, 2.848, 6.133], [10.13, 2.733, 5.645], [8.278, 10.306, 1.217], [8.788, 1.578, 3.235], [4.66, 8.159, 5.68], [1.916, 2.289, 6.03]], "Ti": [[3.237, 7.205, 6.948], [8.966, 8.216, 2.26], [4.223, 9.901, 6.453], [5.121, 9.738, 2.074], [10.081, 10.351, 9.052], [7.791, 0.294, 3.874], [3.364, 2.229, 7.026], [3.819, 8.067, 9.918], [6.149, 6.561, 0.547], [8.356, 3.108, 5.67], [6.688, 4.304, 2.469], [5.459, 7.218, 4.093], [7.187, 0.415, 10.486], [3.578, 3.054, 1.685]]}}, "structure_relaxed_by_dft": {"cubic_cell_side_angstrom": 10.521, "positions_angstrom": {"Hf": [[5.007, 2.064, 4.198], [5.768, 4.687, 6.273], [1.112, 6.558, 0.787], [3.649, 4.67, 9.12], [9.591, 1.502, 1.427], [8.817, 6.44, 5.551], [7.057, 3.36, 9.43], [1.863, 10.113, 1.167], [6.22, 7.871, 7.376], [1.07, 1.969, 4.056]], "Nb": [[10.112, 4.826, 2.948], [7.507, 0.517, 7.454], [0.517, 9.491, 6.248], [8.648, 7.011, 9.325], [10.483, 4.307, 9.59], [2.817, 5.71, 3.806], [4.095, 1.208, 9.735], [1.096, 4.3, 6.346]], "O": [[10.503, 6.418, 9.534], [0.738, 0.645, 2.478], [0.481, 3.468, 8.03], [4.408, 8.547, 8.164], [6.618, 6.881, 9.231], [1.262, 4.225, 4.354], [2.877, 4.323, 7.2], [2.189, 6.169, 5.66], [8.244, 7.331, 7.447], [8.585, 4.83, 9.218], [3.422, 9.895, 2.486], [8.357, 4.037, 2.298], [2.79, 1.497, 0.794], [0.172, 3.037, 2.515], [4.426, 3.243, 0.017], [4.832, 6.217, 7.256], [10.341, 5.543, 6.658], [3.069, 4.718, 2.158], [0.662, 0.159, 4.933], [7.735, 2.504, 7.471], [6.541, 4.705, 0.486], [2.654, 6.807, 8.618], [5.255, 2.985, 2.38], [9.131, 10.183, 7.017], [7.465, 1.192, 5.488], [1.831, 4.807, 10.223], [8.58, 0.928, 9.154], [3.266, 10.006, 10.024], [10.21, 7.955, 5.696], [2.396, 8.86, 6.394], [5.949, 0.538, 3.288], [7.743, 4.725, 6.516], [9.05, 6.755, 3.374], [10.084, 5.256, 1.083], [6.726, 6.775, 5.448], [9.076, 4.664, 4.552], [4.373, 6.196, 10.329], [6.125, 6.071, 2.542], [1.094, 6.207, 2.82], [3.909, 0.58, 7.81], [3.932, 0.638, 5.295], [7.987, 7.299, 0.705], [6.111, 8.569, 3.235], [5.982, 1.516, 9.04], [0.039, 8.294, 1.53], [7.597, 2.089, 0.512], [8.713, 9.292, 3.751], [3.072, 2.284, 3.434], [6.143, 9.822, 6.537], [2.352, 8.1, 0.557], [0.24, 0.281, 0.091], [9.502, 8.674, 9.382], [0.985, 10.313, 7.952], [6.945, 9.638, 8.852], [4.528, 5.251, 4.622], [5.392, 0.436, 0.687], [3.616, 7.281, 3.322], [5.544, 4.13, 8.332], [5.18, 8.317, 0.692], [6.624, 3.534, 4.436], [10.1, 2.825, 0.001], [3.02, 2.557, 8.797], [4.848, 2.861, 6.103], [10.073, 2.695, 5.572], [8.193, 10.179, 1.279], [8.736, 1.556, 3.284], [4.617, 8.08, 5.675], [1.919, 2.312, 5.962]], "Ti": [[3.182, 7.151, 6.922], [8.928, 8.207, 2.237], [4.174, 9.828, 6.416], [5.09, 9.694, 2.084], [10.058, 10.333, 9.0], [7.73, 0.25, 3.868], [3.353, 2.216, 6.973], [3.783, 8.046, 9.873], [6.113, 6.529, 0.545], [8.311, 3.088, 5.624], [6.666, 4.279, 2.445], [5.411, 7.179, 4.076], [7.132, 0.327, 10.439], [3.541, 3.043, 1.655]]}}, "run_times": ["melt and quench on the learned potential PET-MAD-S 1.6 (with VASP's single points, to correct its pressure), 6 runs (96 to 103 atoms): 7,635 to 8,369 s each on 4 vCPUs (AMD EPYC).", "r²SCAN+rVV10 relaxation in VASP, 6 runs (96 to 103 atoms): 382 to 4,881 s each on 16 vCPUs (AMD EPYC, Intel Xeon).", "r²SCAN response to a field in VASP, 4 runs (96 to 100 atoms): 1,970 to 2,604 s each on 16 vCPUs (AMD EPYC, Intel Xeon).", "r²SCAN+rVV10 force constants in VASP, 4 runs (96 to 100 atoms): 561 to 4,580 s each on 16 vCPUs (AMD EPYC, Intel Xeon).", "r²SCAN+rVV10 elastic constants in VASP, 5 runs (96 to 103 atoms): 1,435 to 2,971 s each on 16 vCPUs (AMD EPYC, Intel Xeon).", "HSE06 levels in VASP, 4 runs (96 to 100 atoms): 334 to 382 s each on 16 vCPUs (AMD EPYC, Intel Xeon).", "r²SCAN optical spectrum in VASP, 4 runs (96 to 100 atoms): 488 to 1,977 s each on 16 vCPUs (AMD EPYC, Intel Xeon).", "r²SCAN+rVV10 elastic constants in VASP, with no result: 1,617 s on 16 vCPUs (AMD EPYC)."]}